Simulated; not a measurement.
{"formula": "Zr4AlC2S", "space_group": "P-6m2", "property": "plasma frequency and Fermi velocity", "method": {"name": "r²SCAN", "program": "The DFT code and BoltzTraP2 26.3.1", "known_error": "In our tests on 28 metals, its plasma frequencies missed the measured ones by 13% in the median and were mostly too high, most of all in the magnets Fe and FeSn, at 1.7 and 2.6 times the measured."}, "notes": ["BoltzTraP2 interpolated the bands from 840 irreducible k-points. The sums over the Fermi surface are at 300 K, without spin–orbit coupling. The plasma frequency is Drude's, unscreened. All electrons are taken to have one mean free path λ, which isn't calculated. Correlations that make electrons heavier are left out."], "structure": {"cell": {"a": 3.376, "c": 13.346}, "sites": [["Zr", "2g", 0, 0, 0.3623], ["Zr", "2h", "1/3", "2/3", 0.1757], ["Al", "1a", 0, 0, 0], ["C", "2i", "2/3", "1/3", 0.2694], ["S", "1d", "1/3", "2/3", 0.5]], "relaxed_in": "r²SCAN", "starting_structure": "a calculated one from the Open Quantum Materials Database"}, "values": {"plasma_frequency_eV": 2.95, "rms_fermi_velocity_1e5_m_per_s": 4.95, "resistivity_times_mean_free_path_1e-16_ohm_m2": 28.7, "lowest_plasma_frequency_eV": 1.81, "highest_plasma_frequency_eV": 3.37, "resistivity_times_mean_free_path_along_best_axis_1e-16_ohm_m2": 22.3, "resistivity_times_mean_free_path_along_worst_axis_1e-16_ohm_m2": 65.9}, "ground_state": {"method": "r²SCAN", "program": "dft", "energy_above_hull_meV_per_atom": 22, "magnetic_order": "none"}, "notes_on_the_results": {"notes": ["The plasma frequency is 3.37 eV in the ab plane and 1.81 along c, with a root mean square of 2.95. On their own k-mesh, these sums have 0.22 states per eV and atom at the Fermi level.", "The resistivity times λ is 22.3 × 10⁻¹⁶ Ω m² in the ab plane and 65.9 along c, with a harmonic mean of 28.7."]}, "run_times": {"this_property": ["r²SCAN single point with band energies, 2 runs (8 atoms, 432 k-points): 15 s (bands at 72 k-points) and 21 s (bands at 120 k-points) on 4 vCPUs (AMD EPYC).", "r²SCAN single point with band energies, 5 runs (8 atoms, 432 k-points): from 9 s (bands at 320 k-points) to 16 s (bands at 840 k-points) on 16 vCPUs, summing to 59 s.", "BoltzTraP2, band interpolation and Boltzmann transport, 4 runs (8 atoms, 4 bands): from 3 s (120 irreducible k-points) to 8 s (840 irreducible k-points) on 4 vCPUs (Intel Xeon), summing to 21 s.", "Together these used 20 vCPU-minutes."]}}